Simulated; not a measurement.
{"formula": "AuAsF6", "space_group": "F-43m", "property": "effective masses", "method": {"name": "r²SCAN without spin–orbit coupling or phonons, as the bare bands' conductivity masses, averaged over each edge's carriers at 300 K", "program": "The DFT code and BoltzTraP2 26.3.1", "known_error": "We have no test on bands as narrow as its holes', whose masses depend strongly on the functional, and whose real carriers often hop as small polarons, while in our tests the electrons' masses of 12 semiconductors were 8% off HSE06's."}, "notes": ["The distance to the next band is the least at one k-point, among the states within 0.1 eV of the edge.", "Spin–orbit coupling on its heavy atoms can change the masses markedly.", "The remaining notes are on the crystal's structure and ground state.", "In our tests on compounds of Rh, Ir, Pd, Pt or Au with oxygen or a halogen, the gap in r²SCAN was typically 30 to 50% narrower than HSE06's, which may itself be too wide.", "With spin–orbit coupling a gap in r²SCAN is usually too narrow, so it needn't be nearer the real one than the gap without."], "values": {"electron_mass_mₑ": 0.58, "electron_density_of_states_mass_mₑ": 0.57, "effective_density_of_conduction_states_at_300_K_per_cm3": 1.1e+19, "conduction_bottom_at": "Γ", "distance_to_the_next_conduction_band_eV": 2.96, "hole_mass_mₑ": 4.8, "hole_density_of_states_mass_mₑ": 19, "effective_density_of_valence_states_at_300_K_per_cm3": 2.1e+21, "valence_top_at": "W", "distance_to_the_next_valence_band_eV": 0.0}, "structure": {"cell": {"a": 7.82}, "sites": [["Au", "4a", 0, 0, 0], ["As", "4c", 0.25, 0.25, 0.25], ["F", "24g", 0.0271, 0.25, 0.25]], "relaxed_in": "r²SCAN", "starting_structure": "a calculated one from the Open Quantum Materials Database"}, "ground_state": {"method": "r²SCAN", "program": "dft", "energy_above_hull_meV_per_atom": 83, "magnetic_order": "none"}, "run_times": {"this_property": ["r²SCAN single point with band energies, 4 runs (8 atoms, 4×4×4 k-mesh): from 5 s (bands at 1 k-point) to 14 s (bands at 134 k-points) on 4 vCPUs (AMD EPYC), summing to 38 s.", "r²SCAN single point with band energies, 2 runs (8 atoms, 4×4×4 k-mesh, bands at 320 k-points): 6 to 10 s each on 16 vCPUs (AMD EPYC).", "BoltzTraP2, band interpolation and Boltzmann transport (8 atoms, 6 bands, 183 irreducible k-points): 8 s on 4 vCPUs (AMD EPYC).", "Together these used 7.3 vCPU-minutes."]}}